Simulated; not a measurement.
{"formula": "Ga2SbAs", "space_group": "P-4m2", "property": "point defect", "of": {"defect": "interstitial As"}, "method": {"name": "r²SCAN+rVV10 supercell at one k-point, searched from several starting structures in PBEsol, corrected for its size, and set against HSE06's band edges", "program": "VASP 6.6.1, with our DFT code for the band edges and the permittivity, and pydefect 0.10.1 for the correction", "known_error": "This sort of defect wasn't checked systematically, but donors' levels deeper than 0.1 eV were 0.4 eV from measured ones on average, and anion vacancies' 0.6 eV; formation energies were 0.5 eV off for Schottky and Frenkel pairs, nearly all in halides, and a like calculation of neutral oxygen vacancies was 0.8 eV off."}, "notes": ["Charges from +1 to −3 were calculated, in a supercell of 48 atoms whose images lie 11.0 Å apart. There, at one mean-value k-point, away from Γ, VASP relaxed 17 defect structures with PBEsol, and then, with r²SCAN+rVV10, the best at each charge that the defect held. A relaxation stops, often at its first step in the second functional, once it is predicted to gain under 4 meV more in the first or 8 meV in the second, and that gain is counted. One that runs out of steps may have up to 50 meV left. The size correction (after Kumagai and Oba) uses a static permittivity of 15.9. Across a direct gap of only 0.32 eV that permittivity may be too large, and so the correction too small.", "Each charge's spin was chosen in PBEsol, at a k-point that splits degenerate levels, so a higher one may be the true one. Only its likeliest places were calculated, so a lower one may have been missed. Only the nearest neighbours are listed, so longer bonds may be left out.", "The remaining notes are on the crystal's structure and ground state.", "The ground state's two gaps alone don't show whether spin–orbit coupling has inverted the bands.", "With spin–orbit coupling a gap in r²SCAN+rVV10 is usually too narrow, unless the bands are inverted, so it needn't be nearer the real one than the gap without."], "caution": "Some of these results are doubtful; see the notes after them.", "values": {"host_band_gap_eV": 0.66, "stable_charges": [0, -1], "transition_levels": [{"charges": "0/-1", "above_valence_band_eV": 0.34, "below_conduction_band_eV": 0.33}], "formation_energy_with_fermi_level_at_valence_band_top_eV": {"+1": 2.95, "0": 2.92, "-1": 3.25}, "formation_energy_with_fermi_level_in_mid_gap_eV": 2.92, "growth_for_these_energies": {"favours_the_defect": "most", "chemical_potentials_from_elements_at_0_K_eV": {"As": -0.47}, "in_equilibrium_with": ["the phases into which the crystal would decompose, in its place", "elemental Sb", "solid GaAs from the Materials Project"]}, "opposite_growth": {"chemical_potentials_from_elements_at_0_K_eV": {"As": -0.88}, "in_equilibrium_with": ["the phases into which the crystal would decompose, in its place", "elemental Ga", "solid GaSb from the Materials Project"], "adds_to_formation_energy_eV": 0.41}, "unpaired_electrons": {"0": 1, "-1": 0}, "capture_of_a_carrier": {"charge_before": -1, "captures": "hole", "zero_phonon_line_eV": 0.34, "relaxation_energy_eV": 0.15, "mean_phonon_energy_meV": 18, "huang_rhys_factor": 8.5, "classical_barrier_to_nonradiative_capture_eV": 0.06, "emission_peak_if_radiative_eV": null, "emission_width_at_300_K_eV": null}}, "structure": {"cell": {"a": 4.157, "c": 5.88}, "sites": [["Ga", "2g", 0, 0.5, 0.2672], ["Sb", "1a", 0, 0, 0], ["As", "1c", 0.5, 0.5, 0.5]], "relaxed_in": "r²SCAN+rVV10", "starting_structure": "an ordered model of a disordered alloy, made by putting other elements into a structure from the Materials Project or the Crystallography Open Database and relaxing it with the learned potential PET-OMat"}, "ground_state": {"method": "r²SCAN+rVV10", "program": "our DFT code", "energy_above_hull_meV_per_atom": 35, "magnetic_order": "none"}, "notes_on_the_results": {"notes": ["Aligned by the mean electrostatic potential, HSE06's valence-band top lies 0.14 eV below r²SCAN+rVV10's, and its conduction-band bottom 0.24 eV above r²SCAN+rVV10's, whose gap is 0.28 eV with the supercell's settings. These values leave out spin–orbit coupling, which narrows the ground state's gap by 0.18 eV. Unless it is said below, a deep level stays put while those edges move, so its depth changes by that edge's shift.", "No positive state was found to be stable in the gap (though the crossing (+1/0) lies only 0.04 eV inside the valence band).", "At a charge of −1, it has 2 Ga at 2.36 to 2.42 Å and 1 As at 2.40 Å, and one As atom has moved 1.3 Å away from it. At a charge of 0, with one unpaired electron and 52% of the atoms' spin on two As, it has 1 As at 2.34 Å and 2 Ga at 2.39 to 2.46 Å, and one As atom has moved 1.3 Å away from it.", "At a charge of +1 it or the atoms near it can rearrange, but the best such structure that was found misses being stable by 0.04 eV where it comes nearest: it has 1 As at 2.35 Å, 2 Ga at 2.36 to 2.59 Å and 1 Sb at 2.78 Å.", "These energies put the crystal 35 meV per atom above its competing phases of other formulas, so it is taken as level with them, which narrows the chemical potentials' range or fixes them. From its element at 0 K, whatever else that would form, it costs 0.47 eV less.", "At a charge of −1 the defect can capture a hole from the valence-band top, which frees 0.34 eV. The atoms then move, by 2.5 amu^½ Å in mass-weighted distance, and give 0.15 eV to phonons, so the emission peaks at 0.19 eV. By the forces that set off that motion, the phonons' mean energy is 18 meV, and so the Huang–Rhys factor is 8.5. That makes the band 0.12 eV wide at half its height in the cold, and 0.21 eV at 300 K. The two states' parabolas cross 0.06 eV up, which is the classical barrier to capture without light. Any error in HSE06's gap passes into these energies. Stiff modes rule the phonons' mean energy, so the Huang–Rhys factor is a lower bound. By these energies so much of what the capture frees goes to phonons that it would hardly give light, so its peak and width are only for information. In our tests in GaN, this method's emission peaks were 0.15 to 0.9 eV too low.", "With the Fermi level at the valence-band top, the formation energy is 5.58 eV at a charge of −2 and 7.22 eV at −3. By these runs those charges are never stable, and in a larger cell the defect may not keep them.", "The remaining notes are on the crystal's structure and ground state.", "In r²SCAN+rVV10, a gap as narrow as this crystal's is often half the real one, or less."]}, "run_times": {"this_property": ["Our DFT code, r²SCAN single point, 2 runs (4 atoms): 5 s (96 k-points) and 7 s (392 k-points) on 4 vCPUs (AMD EPYC).", "Our DFT code, r²SCAN single point with band energies, 4 runs (4 atoms): from 7 s (216 k-points, bands at 13 k-points) to 9 s (216 k-points, bands at 138 k-points) on 4 vCPUs (AMD EPYC), summing to 30 s.", "Our DFT code, HSE06 single point with band energies (4 atoms, 245 k-points, bands at 3 k-points): 44 s on 16 vCPUs (AMD EPYC).", "Our DFT code, r²SCAN DFPT Γ-point phonons, permittivity and Born charges with their ground state (4 atoms, 392 k-points, 4,400-point k-mesh for the density and further k-points of its own for the field's response): 47 s on 16 vCPUs (AMD EPYC).", "pydefect, finite-size charge corrections, 20 runs: 2 to 3 s each on 4 vCPUs (AMD EPYC), summing to 48 s.", "Its runs, timed or not, include those on the perfect crystal, and any on an element, but not those behind its hull of competing phases."]}}